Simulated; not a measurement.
{"formula": "ErMn6Ge6", "space_group": "P6/mmm", "property": "orbital make-up of the electronic states", "method": {"name": "r²SCAN, with Löwdin's projections of the states", "program": "our DFT code", "known_error": "In our tests on 61 crystals, our DFT code and VASP agreed within 0.05 eV on a centre and 1 point on a share nine times in ten, but another choice of orbitals often changes a share by 10 to 60% of itself, and typically moves a centre by 0.1 eV, or by 0.3 for an early metal's d and 0.7 for a metal's p."}, "notes": ["Our DFT code projects the states on free atoms' orbitals, made orthogonal by Löwdin's method, and our own script averages over energy, so counts and shares are approximate.", "A shell's centre is the mean energy of the middle 80% of its filled states, over all its element's atoms, and its marks are the means around their 10% and 90% points. Its count includes its share of the bonds, so a formally empty shell has one too.", "Energies are from the Fermi level, and states are counted down to −12 eV, or −17 for Er 5d, Ge 4s and Ge 4p. A shell may have gaps between its marks, so its centre is a mean and needn't be a level. Weight in a distant band can pull a mark far out, and the centre too.", "Densities of states are of both spins, and are converged to about 5%, except beside narrow peaks and in dips. Those at the Fermi level are averaged over about 0.1 eV, so beside a steep edge they take in its tail.", "The rest of the states lies in shells that aren't named, such as most elements' outer s, or in no orbital, as between the atoms. Most metals' empty p shells aren't projected on, so their neighbours' counts and shares take in part of that weight.", "The d shell of Er is wide enough to take in part of the neighbours' states, so its weight in the filled states and at the Fermi level can be too high.", "The remaining notes are on the crystal's structure and ground state.", "Er is calculated as trivalent, with its 4f electrons held in the core, so their moment and levels are left out. Its PAW file is pslibrary's, regenerated with an added f projector that was set by agreement with VASP.", "r²SCAN can give a metal moments that are too large, or that the real one lacks, and can choose the wrong order."], "structure": {"cell": {"a": 5.168, "c": 8.126}, "sites": [["Er", "1a", 0, 0, 0], ["Mn", "6i", 0.5, 0, 0.2511], ["Ge", "2c", "1/3", "2/3", 0], ["Ge", "2d", "1/3", "2/3", 0.5], ["Ge", "2e", 0, 0, 0.3437]], "relaxed_in": "r²SCAN", "starting_structure": "a calculated one from the Materials Project"}, "values": {"filled_shells": {"Er 5d": {"electrons_per_atom": 2.5, "centre_eV": -3.2, "lower_mark_eV": -9.0, "upper_mark_eV": -0.6}, "Mn 3d": {"electrons_per_atom": 5.9, "centre_eV": -2.08, "lower_mark_eV": -4.3, "upper_mark_eV": -0.7}, "Ge 4s": {"electrons_per_atom": 1.4, "centre_eV": -8.98, "lower_mark_eV": -11.4, "upper_mark_eV": -4.4}, "Ge 4p": {"electrons_per_atom": 2.9, "centre_eV": -3.55, "lower_mark_eV": -7.5, "upper_mark_eV": -1.1}}, "states_at_the_fermi_level_per_eV_per_atom": 0.24, "mean_states_per_eV_per_atom_in_ranges_from_the_fermi_level": {"−1.5 to 0 eV": 0.91, "−0.3 to 0 eV": 0.35, "0 to 0.3 eV": 0.31, "0 to 1.5 eV": 0.49}, "shares_at_the_fermi_level_percent": {"Mn 3d": 69, "Ge 4p": 18, "Er 5d": 7, "Ge 4s": 1, "the rest": 5}, "states_at_the_fermi_level_per_eV_per_atom_of_its_element": {"Er 5d": 0.23, "Mn 3d": 0.36, "Ge 4s": 0.007, "Ge 4p": 0.094}}, "ground_state": {"method": "r²SCAN", "program": "our DFT code", "energy_above_hull_meV_per_atom": 17, "magnetic_order_without_4f_moments": "antiferromagnetic"}, "notes_on_the_results": {"notes": ["Within 1.5 eV of the Fermi level the density of states, per eV and atom and averaged over about 0.1 eV, is highest (1.39) at −1.05 eV. Within 1.5 eV of the Fermi level it is lowest (0.24) at the Fermi level."]}, "run_times": {"this_property": ["Our DFT code, r²SCAN single point with density of states (26 atoms, 192 k-points, 900-point k-mesh for the density of states, spin-polarised): 76 s on 16 vCPUs (AMD EPYC)."]}}